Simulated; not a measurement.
{"formula": "In2GaF5", "space_group": "I4mm", "property": "band gap under pressure", "method": {"name": "r²SCAN+rVV10, from cells of slightly less and more volume with the shape and atoms relaxed, at 0 K", "program": "dft", "known_error": "In our tests of r²SCAN on nine mostly stiff crystals without moments, the gap's dE/d ln V was on average 1.0 eV from the measured one and its dE/dP 7 meV per GPa, though a soft crystal's error per GPa can be many times that."}, "notes": ["Its molecules, chains or layers are only weakly bound to one another, so the modulus, and any slope per GPa, is rough.", "The remaining notes are on the crystal's structure and ground state.", "The gap of a halide in r²SCAN+rVV10 is typically 25 to 35% too narrow, by our tests."], "caution": "Some of these results are doubtful; see the notes after them.", "structure": {"cell": {"a": 5.852, "c": 8.836}, "sites": [["In", "4b", 0, 0.5, 0], ["Ga", "2a", 0, 0, 0.2232], ["F", "2a", 0, 0, 0.4259], ["F", "8c", 0.2166, 0.2166, 0.1638]], "relaxed_in": "r²SCAN+rVV10", "starting_structure": "a calculated one from the Alexandria database"}, "values": {"gap_slope_with_pressure_meV_per_GPa": -255, "gap_slope_with_log_volume_eV": 3.98, "least_direct_gap_slope_with_log_volume_eV": null, "hydrostatic_bulk_modulus_GPa": 15.6}, "ground_state": {"method": "r²SCAN+rVV10", "program": "dft", "energy_above_hull_meV_per_atom": 122, "band_gap_eV": 2.73, "magnetic_order": "none"}, "notes_on_the_results": {"notes": ["With 2% less and more volume (steps of 0.02 in ln V), and the shape and atoms relaxed, the pressure changes by +0.34 and −0.29 GPa, which is a bulk modulus of 15.6 GPa. Each 1% of volume changes a by 0.27% and c by 0.45%.", "The r²SCAN+rVV10 gap changes by −80 meV when squeezed and by +79 meV when stretched, so dE/d ln V is 3.98 eV and dE/dP is −254.9 meV per GPa.", "The least direct gap changes by −40 meV when squeezed and by +29 meV when stretched. Those make no single slope. The squeezed side alone gives a dE/d ln V of 2.00 eV and the stretched side 1.44, and neither counts as a result.", "The remaining notes are on the crystal's structure and ground state.", "Another structure of this formula, one from Alexandria in space group C2/c, lies 86 meV per atom below the crystal."]}, "run_times": {"this_property": ["r²SCAN+rVV10 relaxation in a fixed cell, 5 runs (8 atoms, 245 k-points): from 6 s (2 steps) to 13 s (4 steps) on 16 vCPUs (Intel Xeon), summing to 49 s.", "r²SCAN+rVV10 single point with band energies, 3 runs (8 atoms, 75 k-points, bands at 38 k-points): 11 to 12 s each on 4 vCPUs (Intel Xeon), summing to 34 s.", "Together these used 15 vCPU-minutes."]}}